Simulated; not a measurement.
{"formula": "C20H10BF2N3S4", "space_group": "P-1", "property": "point defect", "of": {"defect": "F vacancy", "site": ["F", "2i", 0.403, 0.7764, 0.1278]}, "method": {"name": "DD-RSH-CAM supercell at one k-point, with the atoms held where r²SCAN+rVV10 left them after a search in PBEsol, and corrected for its size", "program": "VASP 6.6.1, with our DFT code for the band gap and the permittivities, and pydefect 0.10.1 for the correction", "known_error": "Seven anion vacancies' levels were 0.2 eV from measured ones on average."}, "notes": ["In our tests on seven alkali halides, DD-RSH-CAM's gap was within 0.45 eV of the measured one in five, and 0.8 and 1.3 eV too wide in the two fluorides. So this gap may be too wide, and levels may lie nearer one edge or both than is given."], "caution": "Some of these results are doubtful; see the notes after them.", "structure": {"cell": {"a": 7.409, "b": 11.928, "c": 11.904, "alpha": 64.96, "beta": 84.01, "gamma": 77.34}, "sites": [["C", "2i", 0.049, 0.4396, 0.2525], ["C", "2i", 0.0779, 0.3853, 0.1658], ["C", "2i", 0.1231, 0.293, 0.0117], ["C", "2i", 0.2055, 0.4762, 0.2662], ["C", "2i", 0.2123, 0.9823, 0.7259], ["C", "2i", 0.2243, 0.1115, 0.6675], ["C", "2i", 0.2325, 0.5267, 0.3531], ["C", "2i", 0.2409, 0.3395, 0.5668], ["C", "2i", 0.2458, 0.4682, 0.4829], ["C", "2i", 0.2586, 0.9805, 0.2328], ["C", "2i", 0.2553, 0.3805, 0.1131], ["C", "2i", 0.2627, 0.931, 0.8476], ["C", "2i", 0.2793, 0.6564, 0.4268], ["C", "2i", 0.2842, 0.0379, 0.3081], ["C", "2i", 0.2887, 0.7834, 0.4037], ["C", "2i", 0.2813, 0.328, 0.0245], ["C", "2i", 0.2809, 0.1565, 0.7462], ["C", "2i", 0.2877, 0.2857, 0.69], ["C", "2i", 0.3149, 0.9636, 0.4339], ["C", "2i", 0.3161, 0.835, 0.4837], ["H", "2i", 0.0777, 0.5492, 0.6955], ["H", "2i", 0.0991, 0.2519, 0.9507], ["H", "2i", 0.1664, 0.9295, 0.6833], ["H", "2i", 0.2341, 0.0318, 0.1343], ["H", "2i", 0.2686, 0.8353, 0.9155], ["H", "2i", 0.2817, 0.1383, 0.2683], ["H", "2i", 0.3286, 0.3388, 0.7342], ["H", "2i", 0.3384, 0.0067, 0.4935], ["H", "2i", 0.34, 0.7749, 0.5811], ["H", "2i", 0.4074, 0.3165, 0.9728], ["B", "2i", 0.2491, 0.7742, 0.205], ["N", "2i", 0.2558, 0.6471, 0.3195], ["N", "2i", 0.2621, 0.8568, 0.2806], ["N", "2i", 0.2751, 0.5518, 0.5272], ["S", "2i", 0.0567, 0.6759, 0.8946], ["S", "2i", 0.1838, 0.2305, 0.5207], ["S", "2i", 0.324, 0.0375, 0.8917], ["S", "2i", 0.3892, 0.4442, 0.1715], ["F", "2i", 0.0902, 0.8173, 0.1383], ["F", "2i", 0.403, 0.7764, 0.1278]], "relaxed_in": "r²SCAN+rVV10", "starting_structure": "a measured one from the Crystallography Open Database"}, "values": {"host_band_gap_eV": 3.49, "stable_charges": [1, 0], "further_charges_may_be_stable": true, "transition_levels": [{"charges": "+1/0", "above_valence_band_eV": 1.08, "below_conduction_band_eV": 2.41}]}, "ground_state": {"method": "r²SCAN+rVV10", "program": "our DFT code", "energy_above_hull_meV_per_atom": 246, "magnetic_order": "none"}, "notes_on_the_results": {"notes": ["Charges from +3 to −1 were calculated, in a supercell of 160 atoms whose images lie 12.6 Å apart. There, at one mean-value k-point, away from Γ, VASP relaxed nine defect structures with PBEsol, and then, with r²SCAN+rVV10, the best at each charge that the defect held. A relaxation stops, often at its first step in the second functional, once it is predicted to gain under 4 meV more in the first or 8 meV in the second, and that gain is counted. One that runs out of steps may have up to 50 meV left. The size correction (after Kumagai and Oba) uses a static permittivity of 3.0 to 4.6 by axis. Of two sites it is on the one that is lowest at a charge of +1, by 0.00 eV in PBEsol. Its other charges were started only there, and on another site its levels may differ.", "VASP then ran DD-RSH-CAM on three of the defect's structures and on the perfect cell, with the atoms held. Those are the states that were stable in r²SCAN or might become so, and the hybrid hasn't tested any other charge. The valence-band top is the perfect cell's highest level, moved by r²SCAN's step from its k-point to the true top, and the gap of 3.5 eV is DD-RSH-CAM's by our DFT code. DD-RSH-CAM's share of exact exchange falls from 100% at short range to 29% at long range, which is the inverse of the crystal's electronic permittivity, and is half way between at 0.4 Å.", "A charge of −1 isn't counted, since its last carriers may belong to the host, and stay near the defect only in so small a cell. But it may be a real state of the defect.", "As the Fermi level rises through the gap, the defect's charge seems to go from +1 to 0, then −1. (+1/0) lies 1.08 eV above the valence-band top and 2.41 eV below the conduction-band bottom. (0/−1) isn't settled, and came out 3.37 eV above the valence-band top and 0.12 eV below the conduction-band bottom.", "Counting from the valence-band top, the study from r²SCAN+rVV10's energies, in HSE06's gap of 2.4 eV, has (+1/0) at 0.59 eV. That puts (+1/0) 1.81 eV below HSE06's conduction-band bottom. Not all of that study's levels are settled.", "At a charge of +1, its nearest B (at first 1.39 Å away) moves about 0.45 Å outwards. At a charge of 0, with one unpaired electron and 72% of the atoms' spin on five C, one N and one B, its nearest B (at first 1.39 Å away) moves about 0.35 Å outwards. At a charge of −1, its nearest B (at first 1.39 Å away) moves about 0.3 Å outwards.", "At a charge of −1, DD-RSH-CAM leaves a force of 1.3 eV/Å, net of any in the perfect cell, on an atom, so that state might gain up to some tenths of an eV by relaxing.", "The remaining notes are on the crystal's structure and ground state.", "In our tests on crystals of molecules, so narrow a gap in r²SCAN+rVV10 was typically 25 to 40% narrower than HSE06's, which may itself be too narrow."]}, "run_times": {"this_property": ["Our DFT code, r²SCAN DFPT permittivity and Born charges with their ground state (80 atoms, 24 k-points, further k-points of its own for the field's response): 2.3 min on 16 vCPUs (Intel Xeon).", "Our DFT code, RPA@r²SCAN dielectric matrix at one q-point with its ground state (80 atoms, 2 k-points, 3,879 empty bands, 100 eV screening cutoff): 12 min on 16 vCPUs (Intel Xeon).", "Our DFT code, DD-RSH-CAM single point (80 atoms, 8 k-points): 4.1 min on 32 vCPUs (AMD EPYC).", "Our DFT code, DD-RSH-CAM's screened stand-in single point with band energies (80 atoms, 8 k-points, bands at 2 k-points): 7.9 min on 32 vCPUs (Intel Xeon).", "Our DFT code, r²SCAN single point, 2 runs (80 atoms): 18 s (45 k-points) and 25 s (12 k-points) on 16 vCPUs.", "Our DFT code, r²SCAN single point with band energies, 3 runs (80 atoms): from 16 s (24 k-points, bands at 4 k-points) to 48 s (12 k-points, bands at 45 k-points) on 16 vCPUs, summing to 1.7 min.", "Our DFT code, HSE06 single point with band energies (80 atoms, 8 k-points, bands at 2 k-points): 6.6 min on 32 vCPUs (Intel Xeon).", "Our DFT code, r²SCAN DFPT Γ-point phonons, permittivity and Born charges with their ground state (80 atoms, 24 k-points, further k-points of its own for the field's response): 16 min on 16 vCPUs (Intel Xeon).", "pydefect, finite-size charge corrections, 11 runs: 2 to 4 s each on 4 vCPUs, summing to 31 s.", "Its runs, timed or not, include those on the perfect crystal, and the semilocal search for the defect's structures."]}}